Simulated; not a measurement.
{"formula": "Ca2Fe2O7", "space_group": "Fd-3m", "property": "optical response and colour of a metal", "method": {"name": "r²SCAN+U (U = 2.5 eV on Fe)", "program": "dft", "known_error": "In our tests on 21 metals, its reflectance near 633 nm missed the measured one by 4 percentage points in the median, but by 19 to 28 in copper, TiN and AuAl₂, and in an earlier test by 38 in VN."}, "notes": ["The spectrum is that of independent particles, without local fields or spin–orbit coupling. The free electrons' damping isn't calculated, but taken as 0.1 eV. The transitions between bands are smeared by 0.1 eV, and their lifetimes, which would smooth peaks and dips, are left out.", "A reflectance is a flat surface's at normal incidence, and the colour is that of its mirror reflection in daylight. They and ε are means over polarisations. The film is free-standing and has that mean ε, and the sunlight is AM1.5G. The sphere is far smaller than the wavelength, and a value for a range is a mean over photon energy. The dip is the lowest clear local minimum from 390 to 750 nm, and its place is only rough.", "These are the figures of the magnetic order that is given, and can change much with that order. The plasma energy and colour can be far off if the moments are false.", "The remaining notes are on the crystal's structure and ground state.", "r²SCAN+U can choose the wrong magnetic order, or give one to a crystal that really has none."], "caution": "Some of these results are doubtful; see the notes after them.", "structure": {"origin_choice": 2, "cell": {"a": 9.927}, "sites": [["Ca", "16c", 0, 0, 0], ["Fe", "16d", 0.5, 0.5, 0.5], ["O", "8a", 0.125, 0.125, 0.125], ["O", "48f", 0.4306, 0.125, 0.125]], "relaxed_in": "r²SCAN+U (U = 2.5 eV on Fe)", "starting_structure": "a guess, made by putting other elements into another crystal's structure, and relaxing or resizing it with learned potentials"}, "values": {"unscreened_plasma_energy_of_free_electrons_eV": null, "lowest_plasmon_eV": null, "interband_onset_eV": null, "reflectance_percent": {"450 nm": 42, "550 nm": 38, "633 nm": 40, "650 nm": 39}, "permittivity_at_633_nm": {"ε1": 5.7, "ε2": 12}, "dip_in_reflectance": {"wavelength_nm": 700, "reflectance_percent": 36}, "interband_ε2": {"0.5 eV": 22, "0.75 eV": 6.3, "1 eV": 17, "1.25 eV": 12, "1.5 eV": 14, "2 eV": 13, "3 eV": 11, "5 eV": 1.8}, "colour_CIELAB": {"L*": 69, "a*": 4, "b*": -2, "C*": 5}, "sunlight_absorbed_by_an_opaque_piece_percent": 59, "daylight_through_a_10_nm_film_percent": 38, "absorption_of_a_small_sphere_in_water_um2_per_um3": {"400 to 700 nm": 19, "700 to 1350 nm": 6.9}, "mean_interband_ε2_from_800_to_2500_nm": 13}, "ground_state": {"method": "r²SCAN+U", "program": "dft", "energy_above_hull_meV_per_atom": 145, "magnetic_order": "ferromagnetic"}, "notes_on_the_results": {"notes": ["In this method it is a semimetal, whose few free carriers depend on how the Fermi level is smeared. Their plasma energy comes out about 0.6 eV, which is too rough to count as a value, and the plasmon gets none either.", "Up to 8 eV, the mean ε₂ of the transitions between bands has a local peak of 17 at 1.0 eV. It is already over 1 at 0.3 eV, the lowest energy that is looked at, so no onset is given.", "Between 0.5 and 5 eV, a small sphere of it in water absorbs with its most prominent peak at 4.88 eV, where its cross-section for each volume is 90 μm² per μm³ and ε is −0.66 + 2.4i. The sphere's plasmon needs ε₁ near −3.5 and a small ε₂.", "The remaining notes are on the crystal's structure and ground state.", "Another structure of this formula, one built by analogy with a form of Ca₂Os₂O₇, in space group Imma, lies 10 meV per atom below the crystal.", "The crystal comes out as a metal with its U, which suits insulators: a U favours moments, and an order of charges or orbitals that would open a gap can be missed."]}, "run_times": {"this_property": ["r²SCAN+U single point with independent-particle optics (22 atoms, 8×8×8 k-mesh, 222 bands, k·p interpolation between the k-points, spin-polarised): 62 s on 16 vCPUs (AMD EPYC)."]}}